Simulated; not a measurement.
{"series": "the reactions of one O vacancy (at O233, a vacancy of O) in a stack of nitrided SiO₂ on the polar faces of 4H-SiC, by the reagent", "what_changes": "the reagent", "about": "These values are gathered from the members' own records, and the series may have further members that aren't given here. A pair of members is compared in the methods that have both. The methods disagree on it if two put it in opposite orders, each by more than any stated margin, and it's otherwise too close to tell if one is within that margin. Signs are counted likewise. A percentage is null where the mean size is within the margin. Agreement between methods doesn't show that they're right.", "quantities": [{"quantity": "the barrier from the start, in eV", "methods_and_checks": ["Plane-wave PAW DFT, with waves that fade out about a cutoff of 510 eV and end at 561, the one k-point (¼, ¼, ¼) and 0.01 eV of Gaussian smearing. A learned potential proposed each route, and r²SCAN and HSE06 each relaxed its ends and its elastic band, unless a member's note says otherwise. The other hybrids are single points on HSE06's path, and the other functionals on r²SCAN's. Each member has its own lowest route, so the partner atoms can differ, as well as what the series changes. A route has a start and an end. Each is this route's own local minimum, with the reactants or the products side by side, and their lowest form can lie well under it. A site alone was relaxed once from the clean stack's structure, with no search for lower forms. Against 10 measured activation energies of H₂'s reaction with dangling bonds and of the H's loss, with zero-point terms, HSE06 was 0.35 eV off on average (16% of their size). That missed our marks, but beat predicting no change between like cases. The others' mean misses were: HISS 0.36 eV (17%), r²SCAN 0.39 eV (18%). At the Si and Ge of a channel, its barriers counted from H₂ in the gas were on average 0.33 eV too low (21%), and its energies to free an H atom 0.48 eV too high (18%). Some of the measured barriers count from H₂ dissolved in the oxide, which could move that first error by 0.1 eV (6%) either way. Those are all in Si, SiGe, SiC or SiO₂, and no other material's, passivant's or step's energy was checked."], "members": [{"member": "H₂", "note": "The step is Si–C + H₂ → Si–H + H–C. In r²SCAN an atom over 5 Å away moves by over 0.4 Å between the ends, so the energies may include a change in the stack itself. In r²SCAN another route's start, with the reactants placed otherwise, lies 0.20 eV under this one's, so the barrier from there is that much higher.", "HSE06": 1.92, "HISS": 2.01, "r²SCAN": 1.94, "r²SCAN+rVV10": 1.97, "RPBE": 1.97}, {"member": "H₂O", "note": "The step is Si–C + H₂O → Si–OH + H–C. In HSE06 and r²SCAN the program warned that an end may lie above its minimum, which would make the barrier from it too low. In HSE06 and r²SCAN an atom over 5 Å away moves by over 0.4 Å between the ends, so the energies may include a change in the stack itself. In HSE06 the path dips at least 0.17 eV under its start on that side of the top, so the barrier from that dip is higher. In r²SCAN the path dips at least 0.11 eV under its start on that side of the top, so the barrier from that dip is higher.", "HSE06": 0.65, "HISS": 0.59, "r²SCAN": 0.74, "r²SCAN+rVV10": 0.79, "RPBE": 0.92}], "agreement": {"margin": 0.05, "all methods": {"on_each_member's_sign": {"agree": 2, "disagree": 0}, "on_each_pair's_order": {"agree": 1, "disagree": 0}}, "HISS against HSE06": {"on_each_member's_sign": {"agree": 2, "disagree": 0}, "on_each_pair's_order": {"agree": 1, "disagree": 0}, "mean_difference": 0.015, "mean_absolute_difference_as_percent_of_the_mean_size": 5.8, "mean_absolute_difference_in_changes_between_members_as_percent_of_their_mean_size": 11.8}, "r²SCAN against HSE06": {"on_each_member's_sign": {"agree": 2, "disagree": 0}, "on_each_pair's_order": {"agree": 1, "disagree": 0}, "mean_difference": 0.055, "mean_absolute_difference_as_percent_of_the_mean_size": 4.3, "mean_absolute_difference_in_changes_between_members_as_percent_of_their_mean_size": 5.5}, "r²SCAN+rVV10 against HSE06": {"on_each_member's_sign": {"agree": 2, "disagree": 0}, "on_each_pair's_order": {"agree": 1, "disagree": 0}, "mean_difference": 0.095, "mean_absolute_difference_as_percent_of_the_mean_size": 7.4, "mean_absolute_difference_in_changes_between_members_as_percent_of_their_mean_size": 7.1}, "RPBE against HSE06": {"on_each_member's_sign": {"agree": 2, "disagree": 0}, "on_each_pair's_order": {"agree": 1, "disagree": 0}, "mean_difference": 0.16, "mean_absolute_difference_as_percent_of_the_mean_size": 12.5, "mean_absolute_difference_in_changes_between_members_as_percent_of_their_mean_size": 17.3}}}, {"quantity": "the reverse barrier, in eV", "methods_and_checks": ["Plane-wave PAW DFT, with waves that fade out about a cutoff of 510 eV and end at 561, the one k-point (¼, ¼, ¼) and 0.01 eV of Gaussian smearing. A learned potential proposed each route, and r²SCAN and HSE06 each relaxed its ends and its elastic band, unless a member's note says otherwise. The other hybrids are single points on HSE06's path, and the other functionals on r²SCAN's. Each member has its own lowest route, so the partner atoms can differ, as well as what the series changes. A route has a start and an end. Each is this route's own local minimum, with the reactants or the products side by side, and their lowest form can lie well under it. A site alone was relaxed once from the clean stack's structure, with no search for lower forms. Against 10 measured activation energies of H₂'s reaction with dangling bonds and of the H's loss, with zero-point terms, HSE06 was 0.35 eV off on average (16% of their size). That missed our marks, but beat predicting no change between like cases. The others' mean misses were: HISS 0.36 eV (17%), r²SCAN 0.39 eV (18%). At the Si and Ge of a channel, its barriers counted from H₂ in the gas were on average 0.33 eV too low (21%), and its energies to free an H atom 0.48 eV too high (18%). Some of the measured barriers count from H₂ dissolved in the oxide, which could move that first error by 0.1 eV (6%) either way. Those are all in Si, SiGe, SiC or SiO₂, and no other material's, passivant's or step's energy was checked."], "members": [{"member": "H₂", "note": "The step is Si–C + H₂ → Si–H + H–C. In r²SCAN an atom over 5 Å away moves by over 0.4 Å between the ends, so the energies may include a change in the stack itself. In r²SCAN another route's start, with the reactants placed otherwise, lies 0.20 eV under this one's, so the barrier from there is that much higher.", "HSE06": 2.53, "HISS": 2.79, "r²SCAN": 2.38, "r²SCAN+rVV10": 2.34, "RPBE": 2.22}, {"member": "H₂O", "note": "The step is Si–C + H₂O → Si–OH + H–C. In HSE06 and r²SCAN the program warned that an end may lie above its minimum, which would make the barrier from it too low. In HSE06 and r²SCAN an atom over 5 Å away moves by over 0.4 Å between the ends, so the energies may include a change in the stack itself. In HSE06 the path dips at least 0.17 eV under its start on that side of the top, so the barrier from that dip is higher. In r²SCAN the path dips at least 0.11 eV under its start on that side of the top, so the barrier from that dip is higher.", "HSE06": 2.02, "HISS": 2.21, "r²SCAN": 1.99, "r²SCAN+rVV10": 1.95, "RPBE": 1.87}], "agreement": {"margin": 0.05, "all methods": {"on_each_member's_sign": {"agree": 2, "disagree": 0}, "on_each_pair's_order": {"agree": 1, "disagree": 0}}, "HISS against HSE06": {"on_each_member's_sign": {"agree": 2, "disagree": 0}, "on_each_pair's_order": {"agree": 1, "disagree": 0}, "mean_difference": 0.225, "mean_absolute_difference_as_percent_of_the_mean_size": 9.9, "mean_absolute_difference_in_changes_between_members_as_percent_of_their_mean_size": 13.7}, "r²SCAN against HSE06": {"on_each_member's_sign": {"agree": 2, "disagree": 0}, "on_each_pair's_order": {"agree": 1, "disagree": 0}, "mean_difference": -0.09, "mean_absolute_difference_as_percent_of_the_mean_size": 4.0, "mean_absolute_difference_in_changes_between_members_as_percent_of_their_mean_size": 23.5}, "r²SCAN+rVV10 against HSE06": {"on_each_member's_sign": {"agree": 2, "disagree": 0}, "on_each_pair's_order": {"agree": 1, "disagree": 0}, "mean_difference": -0.13, "mean_absolute_difference_as_percent_of_the_mean_size": 5.7, "mean_absolute_difference_in_changes_between_members_as_percent_of_their_mean_size": 23.5}, "RPBE against HSE06": {"on_each_member's_sign": {"agree": 2, "disagree": 0}, "on_each_pair's_order": {"agree": 1, "disagree": 0}, "mean_difference": -0.23, "mean_absolute_difference_as_percent_of_the_mean_size": 10.1, "mean_absolute_difference_in_changes_between_members_as_percent_of_their_mean_size": 31.4}}}, {"quantity": "the reaction energy, in eV", "methods_and_checks": ["Plane-wave PAW DFT, with waves that fade out about a cutoff of 510 eV and end at 561, the one k-point (¼, ¼, ¼) and 0.01 eV of Gaussian smearing. A learned potential proposed each route, and r²SCAN and HSE06 each relaxed its ends and its elastic band, unless a member's note says otherwise. The other hybrids are single points on HSE06's path, and the other functionals on r²SCAN's. Each member has its own lowest route, so the partner atoms can differ, as well as what the series changes. A route has a start and an end. Each is this route's own local minimum, with the reactants or the products side by side, and their lowest form can lie well under it. A site alone was relaxed once from the clean stack's structure, with no search for lower forms. Against 10 measured activation energies of H₂'s reaction with dangling bonds and of the H's loss, with zero-point terms, HSE06 was 0.35 eV off on average (16% of their size). That missed our marks, but beat predicting no change between like cases. The others' mean misses were: HISS 0.36 eV (17%), r²SCAN 0.39 eV (18%). At the Si and Ge of a channel, its barriers counted from H₂ in the gas were on average 0.33 eV too low (21%), and its energies to free an H atom 0.48 eV too high (18%). Some of the measured barriers count from H₂ dissolved in the oxide, which could move that first error by 0.1 eV (6%) either way. Those are all in Si, SiGe, SiC or SiO₂, and no other material's, passivant's or step's energy was checked."], "members": [{"member": "H₂", "note": "The step is Si–C + H₂ → Si–H + H–C. In r²SCAN an atom over 5 Å away moves by over 0.4 Å between the ends, so the energies may include a change in the stack itself. In r²SCAN another route's start, with the reactants placed otherwise, lies 0.20 eV under this one's, so the barrier from there is that much higher.", "HSE06": -0.61, "HISS": -0.78, "r²SCAN": -0.44, "r²SCAN+rVV10": -0.37, "RPBE": -0.25}, {"member": "H₂O", "note": "The step is Si–C + H₂O → Si–OH + H–C. In HSE06 and r²SCAN the program warned that an end may lie above its minimum, which would make the barrier from it too low. In HSE06 and r²SCAN an atom over 5 Å away moves by over 0.4 Å between the ends, so the energies may include a change in the stack itself. In HSE06 the path dips at least 0.17 eV under its start on that side of the top, so the barrier from that dip is higher. In r²SCAN the path dips at least 0.11 eV under its start on that side of the top, so the barrier from that dip is higher.", "HSE06": -1.37, "HISS": -1.62, "r²SCAN": -1.25, "r²SCAN+rVV10": -1.16, "RPBE": -0.95}], "agreement": {"margin": 0.05, "all methods": {"on_each_member's_sign": {"agree": 2, "disagree": 0}, "on_each_pair's_order": {"agree": 1, "disagree": 0}}, "HISS against HSE06": {"on_each_member's_sign": {"agree": 2, "disagree": 0}, "on_each_pair's_order": {"agree": 1, "disagree": 0}, "mean_difference": -0.21, "mean_absolute_difference_as_percent_of_the_mean_size": 21.2, "mean_absolute_difference_in_changes_between_members_as_percent_of_their_mean_size": 10.5}, "r²SCAN against HSE06": {"on_each_member's_sign": {"agree": 2, "disagree": 0}, "on_each_pair's_order": {"agree": 1, "disagree": 0}, "mean_difference": 0.145, "mean_absolute_difference_as_percent_of_the_mean_size": 14.6, "mean_absolute_difference_in_changes_between_members_as_percent_of_their_mean_size": 6.6}, "r²SCAN+rVV10 against HSE06": {"on_each_member's_sign": {"agree": 2, "disagree": 0}, "on_each_pair's_order": {"agree": 1, "disagree": 0}, "mean_difference": 0.225, "mean_absolute_difference_as_percent_of_the_mean_size": 22.7, "mean_absolute_difference_in_changes_between_members_as_percent_of_their_mean_size": 3.9}, "RPBE against HSE06": {"on_each_member's_sign": {"agree": 2, "disagree": 0}, "on_each_pair's_order": {"agree": 1, "disagree": 0}, "mean_difference": 0.39, "mean_absolute_difference_as_percent_of_the_mean_size": 39.4, "mean_absolute_difference_in_changes_between_members_as_percent_of_their_mean_size": 7.9}}}, {"quantity": "the top's height over the separated reactants, with the site neutral, any molecule in the gas and any carrier at the band edge of 4H-SiC, in eV", "methods_and_checks": ["Plane-wave PAW DFT, with waves that fade out about a cutoff of 510 eV and end at 561, the one k-point (¼, ¼, ¼) and 0.01 eV of Gaussian smearing. A learned potential proposed each route, and r²SCAN and HSE06 each relaxed its ends and its elastic band, unless a member's note says otherwise. The other hybrids are single points on HSE06's path, and the other functionals on r²SCAN's. Each member has its own lowest route, so the partner atoms can differ, as well as what the series changes. A route has a start and an end. Each is this route's own local minimum, with the reactants or the products side by side, and their lowest form can lie well under it. A site alone was relaxed once from the clean stack's structure, with no search for lower forms. Against 10 measured activation energies of H₂'s reaction with dangling bonds and of the H's loss, with zero-point terms, HSE06 was 0.35 eV off on average (16% of their size). That missed our marks, but beat predicting no change between like cases. The others' mean misses were: HISS 0.36 eV (17%), r²SCAN 0.39 eV (18%). At the Si and Ge of a channel, its barriers counted from H₂ in the gas were on average 0.33 eV too low (21%), and its energies to free an H atom 0.48 eV too high (18%). Some of the measured barriers count from H₂ dissolved in the oxide, which could move that first error by 0.1 eV (6%) either way. Those are all in Si, SiGe, SiC or SiO₂, and no other material's, passivant's or step's energy was checked."], "members": [{"member": "H₂", "note": "The step is Si–C + H₂ → Si–H + H–C. In r²SCAN an atom over 5 Å away moves by over 0.4 Å between the ends, so the energies may include a change in the stack itself. In r²SCAN another route's start, with the reactants placed otherwise, lies 0.20 eV under this one's, so the barrier from there is that much higher.", "HSE06": 2.44, "HISS": 2.47, "r²SCAN": 2.39, "r²SCAN+rVV10": 2.3, "RPBE": 2.8}, {"member": "H₂O", "note": "The step is Si–C + H₂O → Si–OH + H–C. In HSE06 and r²SCAN the program warned that an end may lie above its minimum, which would make the barrier from it too low. In HSE06 and r²SCAN an atom over 5 Å away moves by over 0.4 Å between the ends, so the energies may include a change in the stack itself. In HSE06 the path dips at least 0.17 eV under its start on that side of the top, so the barrier from that dip is higher. In r²SCAN the path dips at least 0.11 eV under its start on that side of the top, so the barrier from that dip is higher.", "HSE06": 1.35, "HISS": 1.22, "r²SCAN": 1.17, "r²SCAN+rVV10": 0.97, "RPBE": 2.12}], "agreement": {"margin": 0.05, "all methods": {"on_each_member's_sign": {"agree": 2, "disagree": 0}, "on_each_pair's_order": {"agree": 1, "disagree": 0}}, "HISS against HSE06": {"on_each_member's_sign": {"agree": 2, "disagree": 0}, "on_each_pair's_order": {"agree": 1, "disagree": 0}, "mean_difference": -0.05, "mean_absolute_difference_as_percent_of_the_mean_size": 4.2, "mean_absolute_difference_in_changes_between_members_as_percent_of_their_mean_size": 14.7}, "r²SCAN against HSE06": {"on_each_member's_sign": {"agree": 2, "disagree": 0}, "on_each_pair's_order": {"agree": 1, "disagree": 0}, "mean_difference": -0.115, "mean_absolute_difference_as_percent_of_the_mean_size": 6.1, "mean_absolute_difference_in_changes_between_members_as_percent_of_their_mean_size": 11.9}, "r²SCAN+rVV10 against HSE06": {"on_each_member's_sign": {"agree": 2, "disagree": 0}, "on_each_pair's_order": {"agree": 1, "disagree": 0}, "mean_difference": -0.26, "mean_absolute_difference_as_percent_of_the_mean_size": 13.7, "mean_absolute_difference_in_changes_between_members_as_percent_of_their_mean_size": 22.0}, "RPBE against HSE06": {"on_each_member's_sign": {"agree": 2, "disagree": 0}, "on_each_pair's_order": {"agree": 1, "disagree": 0}, "mean_difference": 0.565, "mean_absolute_difference_as_percent_of_the_mean_size": 29.8, "mean_absolute_difference_in_changes_between_members_as_percent_of_their_mean_size": 37.6}}}]}